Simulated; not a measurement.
{"film": "NiSi2", "face": "NiSi₂(111)", "precursor": "NiCp(NO)", "co_reactants": ["SiH4"], "abbreviations": {"CpH": "cyclopentadiene, C5H6", "Cp": "cyclopentadienyl, C5H5"}, "about": "A calculated cycle of thermal atomic layer deposition (ALD), in growth on one face of the film itself, so it says nothing of nucleation on another material. Its values are calculated, and use a measurement only where they say so. The precursor and the process may never have been tried, and volatility wasn't calculated. * marks an adsorbed species, (g) a gas and (s) a solid. Formulas show which atoms are joined, and no multiple bonds.", "caveat": "In rev-vdW-DF2's tests of this slab with Cl, CO and an adatom, a finer k-mesh than the energies' moved an energy of adsorption by up to 0.02 eV (2.5%), a wider cell (where the site was the same) by 0.009 eV (1.1%), and more held layers by 0.01 eV (1.2%), where the percentages are of those energies' mean size.", "series": ["Thermal ALD on NiSi₂(111) with SiH4, in which the metal's precursor changes", "Thermal ALD on NiSi₂(111) from NiCp(NO), in which the co-reactant changes", "Thermal ALD from NiCp(NO) and SiH4, in which the film or its face changes"], "conditions": "NiCp(NO) at 10 Pa for 2 s, then SiH4 at 100 Pa for 10 s, each followed by 5 s in vacuum.", "method": {"slab": "The slab was cut from the crystal at rev-vdW-DF2's lattice (a = 5.437 Å), and is 10.9 Å thick, with its lowest 50% of atoms held and Si outermost. In rev-vdW-DF2 it had the lowest surface energy of 18 endings of 9 low-index faces that aren't polar, each in its smallest cell, at chemical potentials midway between those of the film's equilibria with its two neighbouring solids.", "dft": "Plane-wave PAW DFT in our DFT code. Each adsorbed fragment and each step was calculated alone on a slab about 11 to 14 Å wide. Learned potentials proposed poses and paths, and rev-vdW-DF2 gave the structures and the adsorbates' harmonic vibrations. r²SCAN+rVV10, optB88-vdW and RPBE are single points on those. optB88-vdW is close kin to rev-vdW-DF2, so their agreement shows little. RPBE has no dispersion, and can leave a molecule unbound on those structures, which acts as a false barrier to its landing, so its kinetics means little for bulky precursors.", "network": "The steps were listed by rule: the loss of each ligand, the scissions of small fragments, chosen transfers of H and of ligands, and the ways to volatile products. A step outside that list may be faster. A metal complex or silane that any of our cycles doses is taken only in the pose in which it lands, even where a step makes it on the face. Some have a form that is lower by 0.2 to about 2 eV, so such a step can be far too slow. A larger ligand breaks down only by the one or two routes that a rough search with the learned potential PET-MAD found easiest, and takes H in one order. That choice matters: for one Ru precursor, adding other cycles' carbon fragments cut the growth 7 to 600 times, and the precursor's own deposition thousands of times.", "rates": "Harmonic transition-state theory, on the adsorbates' own modes less a saddle's lowest, with those under 50 cm⁻¹ raised to that, and ideal gases with their full entropy. There's no tunnelling, and equivalent paths count once. Diffusion and a molecule's landing in its adsorbed state are assumed to have no barrier. An atom joins or leaves a solid, with no barrier, as a bare adatom. On a flat face a lone one usually lies well above the solid, so the last ligand may leave more easily at a real step or island. A metal atom can also do so with one of the face's O, as at a kink, and in a further run with one halogen. Either can give etching, which may or may not be real. Where DFT's layers of a compound film's own elements, or of Al or Zn, gather into islands, atoms also pass straight between those and the solids, which can speed etching as well as growth, though a step's values are a lone adatom's. Other atoms first have to leave theirs.", "simulation": "Our own mean-field rate equations, with 15 sites a nm² and nothing fitted to measurements, ran from the clean face for up to 100 cycles. Residues can go on building up for thousands, so even a growth that isn't marked as still changing may later fall, or stop. By-products never return, one with a metal, Si or B but no C or H leaves no faster than its vapour pressure in that functional allows (where it isn't also a reactant, and the calculated solids and 100 Pa of O2 can make it up; RPBE's is often many powers of ten above the others', and can give false etching), and the face keeps its structure. In a cycle, residues stay on top and block the face, and a solid that their chemical potentials favour is only noted. The precursor was also run by itself, on the steps that all its cycles on this face share, and once more with its metal's carbides, nitrides, oxides and phosphides free to grow and one atomic layer of the film within reach. Any carbon of its own can also become graphite, with no barrier, in a third such run, and in no other. In those three its own O, and its N except on a nitride, are crowded as its other fragments are. No other solid has a surface of its own, so the model can miss the growth of an oxide that ends a real window. The cycles ended sooner only where they repeated exactly, or were very slow to integrate. Any others are marked as still changing if their deposit varied by over 5% plus 0.005 atoms a nm² in the last 30, unless they swing. A swing's mean can depend on the time steps. The metal and each calculated compound of the film's two elements can grow, with no barrier to nucleation or to mixing, though a bare metal atom reaches a compound only through its pure solid, and one atomic layer of the earlier film can react in each cycle, or in the whole of a reactant's run by itself. Many windows rest on that depth. Si or B that nothing takes up stays adsorbed, so its dose limits itself by assumption. Bare foreign adatoms that are under 1e-20 a site name no solid, unless the face also holds islands of them, or bare carbon chains.", "crowding": "A fragment's binding weakens as in DFT's layers of it, or of one with the same two or more atoms other than H, and steeply beyond the densest, which a small cell can make too sharp for a large ligand. Any other, and NH3, is raised by the layer's spreading pressure times its van der Waals footprint, and if it's volatile by at most its binding. Any attraction in DFT's layers is left out, unless single atoms gather into islands. A gas with a calculated vapour pressure counts as volatile above 1e-4 Pa, a sharp switch that can itself start or stop the growth. Only this cycle's own layers lend their curves, so another cycle on this face may crowd the same fragment differently. A molecule that may lie on top of the layer takes almost no room, so one that evaporates slowly can pile up past a layer. A metal complex's saddle is raised as its reactants are, and any other by the mean of its two sides. There are no hydrogen bonds between unlike species, so NH3 and H2O are hindered too much. In 5678 of our rev-vdW-DF2 calculations of a fragment or a saddle in a layer of another, made after this rule was chosen, the mean rise was 0.52 eV, and 0.80 eV by this rule, whose mean error was 0.50 eV (77% of the rises' mean size). 40% of those layers were of O, CO, Cl or F, and 75% on pure metals. A full layer can jam, since a step's products need their whole size in it, which can give a false lack of growth. Growth can be very sensitive to those sizes: making one residue 7% smaller cut one cycle's a hundredfold, and giving fragments that differ only in H their own sizes, in place of one, moved some onsets by over 200 K, in several functionals alike. The model also assumes that H crowds only H, that bare metal atoms crowd only each other, that a co-reactant's own O, N, halogen, Si, B, Al or Zn species crowd only each other (but for O beside a halide or oxide precursor), and that all the rest crowd each other. In DFT's layers those groups do crowd each other. The assumption stands in for a real layer's defects and for reactions on top of it, so the groups' amounts can add up to more than a real face holds. One further run has a single group. Where a layer was calculated in two cells, and its lone fragment binds more strongly in the wider one than in the narrower, that gain is left out, as is any smaller repulsion."}, "checks_against_measurements": ["This model missed our pass mark against published processes (70% of each outcome right, and temperatures within 50 K, better than guessing their median and 75% in order). So did an earlier version, whose cases guided its changes. It ran at its own doses, on flat faces, and is fitted to no case, but wasn't built blind to any. Growth counted, self-limited or not, at any temperature that the paper tried, unless one foreign solid stayed favoured. The figures are rev-vdW-DF2's. Its new cases are too few for a pass. Of 6 processes that grew the metal, it grew it in 3, but all of those are just old cases with one more dose. In 6 that grew an oxide or a nitride, it grew no metal, but nothing else either. For 7 precursors, its temperatures of decomposition were a mean 219 K from the published ones (42% of the absolute temperature; +162 K with its sign), or 120 K (23%; +40 K) if their carbon can become graphite, against 85 K for guessing their median. Many of the published ones are only upper bounds, and one is disputed. On the old cases, which are no test of the changes, it grew the metal in 19 of the 24 that did (RPBE in 4, and rev-vdW-DF2 in 2 if every adsorbate crowds every other), and wrongly in 3 of the 11 that didn't. It was off by 78 K (16%; +58 K) in 18 lowest reported temperatures of growth, against 47 K for guessing, and by 267 K (50%; +255 K) in 8 of decomposition, or 126 K (24%; +37 K) with graphite, against 86 K. Temperatures outside 50 to 650 °C count as those ends, and without graphite 9 of the 15 precursors didn't decompose below 650 °C. Most of the processes that grew the metal burn the ligands of Ru, Rh or Ir, and none confirms the model's growth from a chloride, or of a silicide or an aluminide.", "Against the tabulated enthalpies of 26 whole reactions of 12 precursors (halides, carbonyls and RuO₄), for each molecule of precursor, the mean absolute error was 1.57 eV (47% of the mean size) in rev-vdW-DF2, 1.59 (47%) in r²SCAN+rVV10, 1.94 (57%) in optB88-vdW and 1.76 (52%) in RPBE. Every one was too far uphill in every method, so the methods' spread doesn't show this error. VASP repeated three of them in all but RPBE, and was a further 0.05 to 0.36 eV uphill (2% to 13% of the error). In rev-vdW-DF2, 93 differences between them of over 0.3 eV (5.1 on average) were 15% off, and 95% had the right sign. So rev-vdW-DF2 missed our pass mark (0.5 eV and 15%). For 3 that burn two precursors' ligands, the mean absolute error was 5.53 eV (8.9% of the mean size) in rev-vdW-DF2, 4.46 (7.1%) in r²SCAN+rVV10, 5.67 (9.1%) in optB88-vdW and 4.88 (7.8%) in RPBE. So rev-vdW-DF2 missed our pass mark (the same).", "Against 15 barriers of small molecules on Ru, Rh, Ir and NiAl, derived from measurements (three are those of functionals that match molecular beams, one of them RPBE), the mean absolute error was 0.41 eV (46% of the mean size) in rev-vdW-DF2, 0.50 (55%) in r²SCAN+rVV10, 0.35 (39%) in optB88-vdW and 0.16 (18%) in RPBE. On average rev-vdW-DF2 put the 7 from the gas 0.56 eV (77%) too low, the 5 splittings on the surface 0.29 eV (31%) too low and the 3 recombinations 0.28 eV (22%) too high. In rev-vdW-DF2, 29 differences between them of over 0.2 eV (0.87 on average) were 58% off, and 86% had the right sign. So rev-vdW-DF2 missed our pass mark (0.2 eV and 25%, with differences under 50% off and 85% right in sign). RPBE met it. Trends between faces are barely tested. No measured case had a halogen, a precursor or a large ligand, or was on Mo or a silicide.", "Against 9 binding energies of H, O and small molecules on Ru, Rh and Ir, derived from measurements, the mean absolute error was 0.33 eV (29% of the mean size) in rev-vdW-DF2, 0.49 (43%) in r²SCAN+rVV10, 0.33 (29%) in optB88-vdW and 0.29 (25%) in RPBE. In rev-vdW-DF2, all of them were too strong. RPBE's error is mostly that of NH₃ and two alkanes, which it binds too weakly or not at all. In rev-vdW-DF2, 7 differences between them of over 0.2 eV (0.61 on average) were 25% off, and 100% had the right sign. So rev-vdW-DF2 missed our pass mark (0.2 eV and 25%, with differences under 50% off and 85% right in sign). Trends between faces are barely tested. No measured case had a halogen, a precursor or a large ligand, or was on Mo or a compound."], "this_network": {"fragments": 75, "steps": {"with a saddle": 102, "with no saddle on their lowest proposed path": 3, "dropped, since a fragment of theirs falls apart by itself": 1}, "layers": 22}, "how_steps_are_given": "Each functional's list is the reaction energy and the barrier (electronic, in eV), and log10 of the rate constant per second at 200, 300 and 400 °C. All are for the bare face, and count from reactants that lie apart, so crowding changes them. A rate is the constant times each reactant's coverage, and a landing's is for one site at its dose's pressure. The bonds and the prefactor are rev-vdW-DF2's, and the prefactor goes with the electronic barrier at 300 °C. The lists of fastest steps rank only scissions, chosen transfers and desorption, and not additions or most other reverse steps, which may be faster.", "cycle": {"simulation": "rev-vdW-DF2's at 650 °C", "outcome": "growth, with solid SiO2 favoured; the deposit rises steeply with a longer dose of NiCp(NO), to several layers; the precursor by itself deposits more if its residues can form Ni3C (which is unstable to its elements at 300 °C, and so stands for an impure film)", "its last cycle's balance for each Ni atom, to two figures, without traces but with side reactions, which an endless supply of gas can make huge": "NiCp(NO)(g) + 2 SiH4(g) → NiSi2(s) + 0.38 CpH(g) + 1.2 C2H2(g) + 0.61 CO(g) + 3 H2(g) + 0.3 NO(g) + 0.69 NH3(g) + 0.079 H2O(g)", "route": "One closed route along that cycle's net flows, for one unit of NiSi2. Others run beside it, so its net reaction needn't be the balance.", "net": {"reaction": "NiCp(NO)(g) + 2 SiH4(g) → NiSi2(s) + 2 C2H2(g) + CO(g) + 3 H2(g) + NH3(g)", "electronic energy, and free energy at 200, 300 and 400 °C with each gas at 1 bar, in eV": {"rev-vdW-DF2": [1.13, -1.68, -2.23, -2.79], "r²SCAN+rVV10": [1.07, -1.74, -2.3, -2.86], "optB88-vdW": [1.25, -1.56, -2.11, -2.68], "RPBE": [1.24, -1.57, -2.12, -2.69]}, "agreement": "The functionals agree on the sign at 300 °C, where they differ by up to 0.19 eV, or 9% of its mean size.", "by_other_methods": {"about": "Enthalpy at 298 K, partly from measurement. The gases and the solid's free atoms are in each method, in Gaussians, with rev-vdW-DF2's vibrations. The atoms condense by their elements' measured enthalpies of sublimation (CRC Handbook, 2000), and a compound forms from its elements in rev-vdW-DF2. It has no spin–orbit coupling, whose lowering of a heavy atom would put deposition further downhill. No rate or simulation uses it. Against the tabulated enthalpies of 12 reductions of gaseous halides and oxides by H₂, the mean absolute error was 0.46 eV (20% of the mean size) in ωB97M-V, 0.55 (23%) in ωB97M(2) and 0.35 (15%) in CCSD(T). So ωB97M-V missed our pass mark (0.5 eV and 15%). On the 26 reactions by which the slabs' methods were checked, the mean absolute error was 0.72 eV (21% of the mean size) in ωB97M-V, 0.85 (25%) in ωB97M(2) and 0.32 (9.4%) in CCSD(T). On the 3 that burn ligands, the mean absolute error was 1.68 eV (2.7% of the mean size) in ωB97M-V, 1.68 (2.7%) in ωB97M(2) and 0.32 (2.1%) in CCSD(T) (on the 1 that gave a value). No scored case had Rh or Ir. The double hybrid ωB97M(2) can break down on Ni and Co complexes: it gives 4.0 eV for Ni(CO)4 → Ni + 4 CO, over twice CCSD(T)'s 1.9. No scored case had Co.", "enthalpy_at_25_°C_eV": {"CCSD(T)": -0.03, "ωB97M-V": -1.01, "ωB97M(2)": 0.73}}}, "doses": [{"dose": "NiCp(NO)", "sum": "NiCp(NO)(g) + 2 Si* → NiSi2(s) + 2 C2H2(g) + CO(g) + 1/2 H2(g) + N*", "steps": [{"step": "NiCp(NO)(g) → NiCp(NO)*", "rev-vdW-DF2": [-1.54, 0.0, 3.8, 3.8, 3.7], "r²SCAN+rVV10": [-1.83, 0.0, 3.8, 3.8, 3.7], "optB88-vdW": [-1.71, 0.0, 3.8, 3.8, 3.7], "RPBE": [-0.19, 0.0, 1.1, 0.9, 0.8]}, {"step": "NiCp(NO)* → Ni(NO)* + (Cp)*", "rev-vdW-DF2": [0.02, 0.23, 10.9, 11.3, 11.6], "r²SCAN+rVV10": [0.13, 0.38, 9.4, 10.1, 10.6], "optB88-vdW": [0.14, 0.29, 10.4, 10.9, 11.3], "RPBE": [-0.3, 0.17, 11.6, 11.9, 12.1], "bonds_at_the_saddle": "Ni–C 2.22 Å", "log10_prefactor": 13.4}, {"step": "(Cp)* → cyclo[CCHCHCHCH]* + H*", "rev-vdW-DF2": [0.08, 1.33, -0.6, 1.6, 3.2], "r²SCAN+rVV10": [-0.07, 1.25, 0.2, 2.3, 3.7], "optB88-vdW": [0.13, 1.44, -1.8, 0.6, 2.3], "RPBE": [0.25, 1.5, -2.4, 0.1, 1.9], "bonds_at_the_saddle": "C–H 1.75 Å", "log10_prefactor": 13.3}, {"step": "cyclo[CCHCHCHCH]* → CHCHCHCCH*", "rev-vdW-DF2": [0.74, 1.97, -7.0, -3.4, -0.9], "r²SCAN+rVV10": [0.75, 2.05, -7.9, -4.1, -1.5], "optB88-vdW": [0.71, 1.89, -6.2, -2.7, -0.3], "RPBE": [0.85, 2.0, -7.4, -3.7, -1.1], "bonds_at_the_saddle": "C–C 2.33 Å", "log10_prefactor": 13.9}, {"step": "CHCHCHCCH* → CHCHCH* + CHC*", "rev-vdW-DF2": [0.75, 1.3, 0.6, 2.9, 4.5], "r²SCAN+rVV10": [0.73, 1.34, 0.2, 2.5, 4.2], "optB88-vdW": [0.71, 1.21, 1.5, 3.7, 5.2], "RPBE": [0.63, 1.17, 2.0, 4.0, 5.5], "bonds_at_the_saddle": "C–C 2.31 Å", "log10_prefactor": 14.3}, {"step": "CHCHCH* → C2H2* + CH*", "rev-vdW-DF2": [1.15, 2.45, -12.0, -7.6, -4.5], "r²SCAN+rVV10": [1.31, 2.66, -14.3, -9.5, -6.1], "optB88-vdW": [1.11, 2.44, -12.0, -7.6, -4.5], "RPBE": [1.21, 2.52, -12.8, -8.3, -5.1], "bonds_at_the_saddle": "C–C 2.38 Å", "log10_prefactor": 13.9}, {"step": "Ni(NO)* → Ni* + NO*", "rev-vdW-DF2": [-0.19, 0.53, 6.1, 7.0, 7.6], "r²SCAN+rVV10": [-0.07, 0.66, 4.7, 5.8, 6.6], "optB88-vdW": [-0.36, 0.39, 7.6, 8.2, 8.7], "RPBE": [0.15, 0.79, 3.3, 4.7, 5.6], "bonds_at_the_saddle": "Ni–N 2.65 Å", "log10_prefactor": 11.6}, {"step": "NO* → N* + O*", "rev-vdW-DF2": [-1.26, 0.35, 10.1, 10.7, 11.1], "r²SCAN+rVV10": [-1.3, 0.4, 9.6, 10.3, 10.8], "optB88-vdW": [-1.36, 0.35, 10.0, 10.7, 11.1], "RPBE": [-1.35, 0.37, 9.8, 10.5, 11.0], "bonds_at_the_saddle": "N–O 1.80 Å", "log10_prefactor": 13.8}, {"step": "CH* → C* + H*", "rev-vdW-DF2": [1.03, 1.71, -3.6, -0.6, 1.5], "r²SCAN+rVV10": [1.15, 1.83, -4.9, -1.7, 0.6], "optB88-vdW": [0.96, 1.7, -3.5, -0.5, 1.6], "RPBE": [0.96, 1.71, -3.6, -0.6, 1.5], "bonds_at_the_saddle": "C–H 1.95 Å", "log10_prefactor": 14.4}, {"step": "CHC* + H* → C2H2*", "rev-vdW-DF2": [-0.86, 0.69, 6.3, 7.4, 8.3], "r²SCAN+rVV10": [-0.88, 0.79, 5.2, 6.6, 7.5], "optB88-vdW": [-0.81, 0.75, 5.6, 6.9, 7.8], "RPBE": [-0.79, 0.72, 5.9, 7.1, 8.0], "bonds_at_the_saddle": "C–H 1.50 Å", "log10_prefactor": 13.5}, {"step": "C2H2* → C2H2(g)", "times": "2", "rev-vdW-DF2": [1.91, 1.91, -2.3, 1.1, 3.5], "r²SCAN+rVV10": [2.12, 2.12, -4.6, -0.8, 1.9], "optB88-vdW": [1.86, 1.86, -1.7, 1.6, 3.9], "RPBE": [1.28, 1.28, 4.4, 6.7, 8.2], "log10_prefactor": 17.9}, {"step": "C* + O* → CO*", "rev-vdW-DF2": [-0.62, 0.9, 3.2, 4.8, 6.0], "r²SCAN+rVV10": [-0.91, 0.83, 3.9, 5.4, 6.5], "optB88-vdW": [-0.46, 0.96, 2.5, 4.3, 5.5], "RPBE": [-0.69, 1.04, 1.6, 3.6, 4.9], "bonds_at_the_saddle": "C–O 2.42 Å", "log10_prefactor": 12.7}, {"step": "CO* → CO(g)", "rev-vdW-DF2": [0.26, 0.26, 13.0, 13.1, 13.1], "r²SCAN+rVV10": [0.31, 0.31, 12.6, 13.0, 13.1], "optB88-vdW": [0.27, 0.27, 13.0, 13.1, 13.1], "RPBE": [-0.03, 0.0, 13.0, 13.1, 13.1], "log10_prefactor": 15.4}, {"step": "2 H* → H2*", "times": "1/2", "rev-vdW-DF2": [0.52, 1.32, 0.0, 2.3, 3.9], "r²SCAN+rVV10": [0.79, 1.58, -2.8, 0.0, 1.9], "optB88-vdW": [0.54, 1.36, -0.5, 1.9, 3.5], "RPBE": [0.45, 1.36, -0.5, 1.9, 3.5], "bonds_at_the_saddle": "H–H 1.08 Å", "log10_prefactor": 13.9}, {"step": "H2* → H2(g)", "times": "1/2", "rev-vdW-DF2": [0.05, 0.05, 11.3, 11.2, 11.1], "r²SCAN+rVV10": [0.04, 0.04, 11.4, 11.3, 11.2], "optB88-vdW": [0.06, 0.06, 11.1, 11.1, 11.0], "RPBE": [-0.02, 0.0, 12.0, 11.8, 11.6], "log10_prefactor": 11.6}, {"step": "Ni* → Ni(s)", "reaction_energy_eV": {"rev-vdW-DF2": 0.28, "r²SCAN+rVV10": 0.28, "optB88-vdW": 0.23, "RPBE": 0.4}}, {"step": "1/2 Ni(s) + Si* → 1/2 NiSi2(s)", "times": "2", "reaction_energy_eV": {"rev-vdW-DF2": -0.59, "r²SCAN+rVV10": -0.73, "optB88-vdW": -0.47, "RPBE": -0.49}}]}, {"dose": "SiH4", "sum": "2 SiH4(g) + N* → 5/2 H2(g) + NH3(g) + 2 Si*", "steps": [{"step": "SiH4(g) → SiH4*", "times": "2", "rev-vdW-DF2": [-0.21, 0.0, 5.2, 5.1, 5.1], "r²SCAN+rVV10": [-0.2, 0.0, 5.2, 5.1, 5.1], "optB88-vdW": [-0.26, 0.0, 5.2, 5.1, 5.1], "RPBE": [0.09, 0.09, 3.0, 3.4, 3.7]}, {"step": "SiH4* → SiH3* + H*", "times": "2", "rev-vdW-DF2": [-0.73, 0.81, 3.7, 5.1, 6.1], "r²SCAN+rVV10": [-0.96, 0.76, 4.3, 5.5, 6.5], "optB88-vdW": [-0.71, 0.89, 2.9, 4.5, 5.5], "RPBE": [-0.6, 0.96, 2.2, 3.8, 5.0], "bonds_at_the_saddle": "Si–H 1.74 Å", "log10_prefactor": 12.3}, {"step": "SiH3* → SiH2* + H*", "times": "2", "rev-vdW-DF2": [0.04, 0.74, 4.7, 6.0, 6.9], "r²SCAN+rVV10": [-0.04, 0.82, 3.8, 5.2, 6.3], "optB88-vdW": [0.12, 0.84, 3.6, 5.1, 6.1], "RPBE": [0.11, 0.83, 3.7, 5.1, 6.2], "bonds_at_the_saddle": "Si–H 1.59 Å", "log10_prefactor": 12.5}, {"step": "SiH2* → SiH* + H*", "times": "2", "rev-vdW-DF2": [-0.1, 0.39, 9.5, 10.1, 10.5], "r²SCAN+rVV10": [-0.14, 0.42, 9.1, 9.8, 10.3], "optB88-vdW": [-0.12, 0.42, 9.2, 9.9, 10.3], "RPBE": [-0.13, 0.37, 9.7, 10.3, 10.7], "bonds_at_the_saddle": "Si–H 1.98 Å", "log10_prefactor": 13.5}, {"step": "SiH* → Si* + H*", "times": "2", "note": "Its lowest proposed path only rose, with no saddle, so the barrier is a lower bound for that path.", "rev-vdW-DF2": [-0.28, 0.14, 11.8, 12.0, 12.2], "r²SCAN+rVV10": [-0.3, 0.19, 11.3, 11.6, 11.8], "optB88-vdW": [-0.32, 0.14, 11.8, 12.0, 12.2], "RPBE": [-0.33, 0.14, 11.8, 12.0, 12.1], "log10_prefactor": 13.2}, {"step": "2 H* → H2*", "times": "5/2", "values": "as above"}, {"step": "H2* → H2(g)", "times": "5/2", "values": "as above"}, {"step": "NH3* → NH3(g)", "rev-vdW-DF2": [0.78, 0.78, 8.1, 9.3, 10.1], "r²SCAN+rVV10": [0.95, 0.95, 6.2, 7.7, 8.8], "optB88-vdW": [0.75, 0.75, 8.3, 9.5, 10.3], "RPBE": [0.38, 0.38, 12.3, 12.8, 13.1], "log10_prefactor": 16.1}, {"step": "OH* + N* → NH* + O*", "rev-vdW-DF2": [0.07, 0.07, 11.8, 12.0, 12.2], "r²SCAN+rVV10": [0.1, 0.1, 11.4, 11.7, 11.9], "optB88-vdW": [0.07, 0.07, 11.7, 12.0, 12.1], "RPBE": [0.09, 0.09, 11.6, 11.8, 12.0], "bonds_at_the_saddle": "N–H 1.28 Å, H–O 1.25 Å", "log10_prefactor": 12.6}, {"step": "H* + O* → OH*", "times": "3", "rev-vdW-DF2": [-0.78, 0.72, 5.7, 6.9, 7.8], "r²SCAN+rVV10": [-0.86, 0.81, 4.8, 6.1, 7.1], "optB88-vdW": [-0.68, 0.81, 4.7, 6.1, 7.1], "RPBE": [-0.75, 0.88, 4.0, 5.5, 6.6], "bonds_at_the_saddle": "O–H 1.48 Å", "log10_prefactor": 13.3}, {"step": "NH* + OH* → NH2* + O*", "rev-vdW-DF2": [-0.09, 0.15, 11.4, 11.5, 11.6], "r²SCAN+rVV10": [-0.2, 0.05, 12.5, 12.4, 12.3], "optB88-vdW": [-0.12, 0.2, 10.9, 11.1, 11.2], "RPBE": [-0.26, 0.21, 10.8, 11.0, 11.1], "bonds_at_the_saddle": "N–H 1.29 Å, H–O 1.24 Å", "log10_prefactor": 12.8}, {"step": "NH2* + OH* → NH3* + O*", "note": "Its lowest proposed path had no saddle. Any further barrier is the height of a pose on that path over the lowest one.", "rev-vdW-DF2": [1.05, 1.05, 0.9, 3.0, 4.5], "r²SCAN+rVV10": [1.22, 1.22, -0.9, 1.5, 3.3], "optB88-vdW": [1.05, 1.05, 0.9, 3.1, 4.6], "RPBE": [1.02, 1.02, 1.2, 3.3, 4.8], "log10_prefactor": 12.3}]}]}, "competing_reactions": {"fastest_steps_of_each_reactant_and_ligand": {"NiCp(NO)*": [{"step": "NiCp(NO)* → Ni(NO)* + (Cp)*", "values": "as above"}, {"step": "NiCp(NO)* → Ni(Cp)* + NO*", "rev-vdW-DF2": [-0.44, 0.45, 8.6, 9.4, 10.0], "r²SCAN+rVV10": [-0.25, 0.51, 8.0, 9.0, 9.6], "optB88-vdW": [-0.45, 0.55, 7.6, 8.6, 9.3], "RPBE": [-0.32, 0.41, 9.0, 9.8, 10.3], "bonds_at_the_saddle": "Ni–N 2.25 Å", "log10_prefactor": 13.4}, {"step": "NiCp(NO)* → NiCp(NO)(g)", "rev-vdW-DF2": [1.54, 1.54, 1.3, 4.1, 6.0], "r²SCAN+rVV10": [1.83, 1.83, -1.8, 1.5, 3.8], "optB88-vdW": [1.71, 1.71, -0.5, 2.6, 4.7], "RPBE": [0.19, 0.19, 13.0, 13.1, 13.1], "log10_prefactor": 17.7}], "SiH4*": [{"step": "SiH4* → SiH4(g)", "rev-vdW-DF2": [0.21, 0.21, 12.0, 12.1, 12.2], "r²SCAN+rVV10": [0.2, 0.2, 12.0, 12.2, 12.3], "optB88-vdW": [0.26, 0.26, 11.4, 11.7, 11.9], "RPBE": [-0.09, 0.0, 13.0, 13.1, 13.1], "log10_prefactor": 14.0}, {"step": "SiH4* → SiH3* + H*", "values": "as above"}], "(Cp)*": [{"step": "(Cp)* → cyclo[CCHCHCHCH]* + H*", "values": "as above"}, {"step": "(Cp)* → CHCHCHCHCH*", "rev-vdW-DF2": [0.44, 1.66, -4.8, -1.9, 0.2], "r²SCAN+rVV10": [0.29, 1.63, -4.4, -1.5, 0.5], "optB88-vdW": [0.39, 1.69, -5.1, -2.1, 0.0], "RPBE": [0.52, 1.88, -7.1, -3.8, -1.4], "bonds_at_the_saddle": "C–C 2.45 Å", "log10_prefactor": 12.8}], "NO*": [{"step": "NO* → N* + O*", "values": "as above"}, {"step": "NO* → NO(g)", "rev-vdW-DF2": [1.63, 1.63, 0.4, 3.3, 5.4], "r²SCAN+rVV10": [1.42, 1.42, 2.7, 5.2, 7.0], "optB88-vdW": [1.77, 1.77, -1.0, 2.2, 4.4], "RPBE": [0.96, 0.96, 7.6, 9.3, 10.4], "log10_prefactor": 17.7}]}, "the_precursor_alone": {"about": "One dose and purge of the precursor on the clean face at 400 °C, in rev-vdW-DF2's simulation.", "gases_given_off_less_taken_up_per_nm2": {"NiCp(NO)(g)": -3.6, "CpH(g)": 1.2, "NH3(g)": 0.0075}, "left_on_each_nm2": {"O*": 3.6, "N*": 3.6, "cyclo[CH(Si)CHCHCHCH]*": 1.3, "cyclo[CCHCHCHCH]*": 1.2, "Si*": 0.092}, "one_of_its_routes": "NiSi2(s) + NiCp(NO)(g) → 2 NiSi(s) + 1/2 CpH(g) + 1/2 cyclo[CCHCHCHCH]* + N* + O*", "steps": [{"step": "NiCp(NO)(g) → NiCp(NO)*", "values": "as above"}, {"step": "NiCp(NO)* → Ni(Cp)* + NO*", "values": "as above"}, {"step": "Ni(Cp)* → Ni* + (Cp)*", "rev-vdW-DF2": [0.28, 0.51, 7.8, 8.8, 9.4], "r²SCAN+rVV10": [0.31, 0.62, 6.7, 7.8, 8.6], "optB88-vdW": [0.23, 0.49, 8.0, 8.9, 9.5], "RPBE": [0.17, 0.51, 7.9, 8.8, 9.4], "bonds_at_the_saddle": "Ni–C 2.39 Å", "log10_prefactor": 13.2}, {"step": "(Cp)* → cyclo[CCHCHCHCH]* + H*", "times": "1/2", "values": "as above"}, {"step": "(Cp)* + H* → CpH*", "times": "1/2", "rev-vdW-DF2": [-0.36, 0.89, 3.7, 5.2, 6.3], "r²SCAN+rVV10": [-0.34, 0.99, 2.6, 4.3, 5.6], "optB88-vdW": [-0.31, 0.96, 2.9, 4.6, 5.8], "RPBE": [-0.25, 0.92, 3.3, 4.9, 6.1], "bonds_at_the_saddle": "C–H 1.33 Å", "log10_prefactor": 13.0}, {"step": "CpH* → CpH(g)", "times": "1/2", "rev-vdW-DF2": [1.46, 1.46, 3.5, 6.1, 7.8], "r²SCAN+rVV10": [1.65, 1.65, 1.5, 4.4, 6.4], "optB88-vdW": [1.48, 1.48, 3.3, 5.9, 7.7], "RPBE": [0.45, 0.45, 13.0, 13.1, 13.1], "log10_prefactor": 18.9}, {"step": "NO* → N* + O*", "values": "as above"}, {"step": "Ni* → Ni(s)", "values": "as above"}, {"step": "NiSi2(s) → NiSi(s) + Si*", "times": "2", "reaction_energy_eV": {"rev-vdW-DF2": 0.1, "r²SCAN+rVV10": 0.3, "optB88-vdW": -0.01, "RPBE": 0.04}}, {"step": "1/2 Ni(s) + Si* → 1/2 NiSi2(s)", "times": "2", "values": "as above"}]}, "by_thermodynamics": {"about": "Each reactant's most favourable overall reaction by itself or with the film, whatever its rate, among the calculated solids and this network's gases, by rev-vdW-DF2's free energy at 300 °C.", "NiCp(NO)": {"reaction": "29/4 NiSi2(s) + NiCp(NO)(g) → 1/4 Si3N4(s) + 33/4 NiSi(s) + 1/2 SiO2(s) + 5 SiC(s) + 5/2 H2(g)", "electronic energy, and free energy at 200, 300 and 400 °C with each gas at 1 bar, in eV": {"rev-vdW-DF2": [-11.01, -11.57, -11.58, -11.6], "r²SCAN+rVV10": [-11.42, -11.98, -11.99, -12.01], "optB88-vdW": [-11.86, -12.43, -12.44, -12.45], "RPBE": [-8.03, -8.59, -8.6, -8.62]}, "agreement": "The functionals agree on the sign at 300 °C, where they differ by up to 3.84 eV, or 34% of its mean size."}, "SiH4": {"reaction": "SiH4(g) → Si(s) + 2 H2(g)", "electronic energy, and free energy at 200, 300 and 400 °C with each gas at 1 bar, in eV": {"rev-vdW-DF2": [-0.24, -0.74, -0.84, -0.94], "r²SCAN+rVV10": [-0.18, -0.69, -0.78, -0.88], "optB88-vdW": [-0.2, -0.7, -0.8, -0.9], "RPBE": [0.0, -0.51, -0.6, -0.7]}, "agreement": "The functionals agree on the sign at 300 °C, where they differ by up to 0.24 eV, or 32% of its mean size."}}, "decomposition_in_the_gas": {"method": "Single points in Gaussian bases in our DFT code, on PBE0-D3(BJ) structures, for the single steps that a search with the learned potential OrbMol-v2 found likeliest. Saddles have transition-state theory's rates, and bonds that break without one a ceiling, from rejoining at every collision. The rates are for 10 Pa of the vapour in 100 Pa of N2, and are forward ones alone, so less is lost where the products rejoin. Surfaces, chains and routes of several steps aren't counted, and can be far faster. Against 5 measured rates of silanes' and aluminium alkyls' eliminations at high pressure, the rates were off by a mean factor of 18.1 in ωB97M-V, 19.8 in PBE0-D3(BJ) and 86.0 in r²SCAN-D4. As free-energy barriers, in ωB97M-V, 8 differences between them of over 0.2 eV (0.68 on average) were 29% off, and 100% had the right sign. So ωB97M-V missed our pass mark (tenfold, with differences under 50% off and 85% right in sign). No transition metal's rate was checked, nor the slowing at low pressure. These rates aren't in the simulation.", "NiCp(NO)": {"fastest_at_400_°C": "NiCp(NO) → NiCp + NO", "doubts": ["Some of these results are doubtful; see the notes after them."], "log10 of a ceiling on the calculated channels' forward rate per second at 200, 300 and 400 °C": {"ωB97M-V": [-5.5, -1.3, 1.3], "PBE0-D3(BJ)": [-10.2, -5.0, -1.4], "r²SCAN-D4": [-22.2, -14.8, -9.7], "ωB97M(2)": [-17.9, -11.3, -6.7], "CCSD(T)": [-17.3, -10.8, -6.3]}, "notes_on_the_results": {"doubts": ["ωB97M-V's energy of NiCp(NO) → NiCp + NO is 108 kJ/mol below CCSD(T)'s 351 (both electronic), so the main value is unsure."]}}, "SiH4": {"fastest_at_400_°C": "SiH4 → SiH2 + H2", "doubts": ["This molecule is one of the check's. At 837 °C and high pressure, ωB97M-V's rate for single molecules is 7.4 times too slow."], "log10 of the calculated channels' forward rate per second at 200, 300 and 400 °C": {"ωB97M-V": [-13.9, -9.4, -6.3], "PBE0-D3(BJ)": [-14.8, -10.2, -6.9], "r²SCAN-D4": [-15.2, -10.5, -7.2], "ωB97M(2)": [-14.9, -10.2, -7.0], "CCSD(T)": [-14.4, -9.8, -6.7]}}}}, "simulated_growth": {"about": "Simulated every 25 °C. Growth is the metal's atoms a nm² in the last cycle, and counts from 0.15. It's unlimited, as in chemical vapour deposition, if it's over 30 or if a dose of the precursor by itself still deposits over a quarter as much after 200 to 1,900 s of it, on the shared steps, which lack any traps or routes that this cycle's add. That deposit may then still be changing, by tenfold or more. What one reactant deposits otherwise is named at about that share, and etching is a net loss of the metal. Such rates assume an endless supply of gas. Self-limited growth needn't be saturated, since the cycle may clear the residues that stop a reactant by itself. A window is where growth is self-limited, the metal's share of the deposit is within 9 at.% of the film's, the precursor doesn't go on depositing with its residues, and no foreign solid is named. One is named only if it's favoured at the end of every dose (in unlimited growth, of the precursor's), among the elements and the incomplete set of compounds, nearly all binary, that were calculated. The face also has to hold over one atom a nm² of each of its foreign elements, even if only in whole ligands, so a solid may be favoured within a window too. Of several, the one that gains most for each of its atoms is named, though another may be more stable. Where the cycles swing, and no solid passes that test in all of them, one that passes it in over half of them is named. Wherever growth passed those tests as self-limited, up to five cycles were also run with the precursor's dose 100 times as long, and likewise with that of any co-reactant with Al or Zn. The precursor's part of a deposit is its metal, and that co-reactant's is all the rest. Unless that part was then under 4.5 atoms a nm², or under 7.5 times the usual growth, whole runs followed with the dose 10 and 100 times as long, and one that swings gives its mean. A rise from one length to the next is steep if each usual dose's length adds over 0.15 atoms a nm², and over a quarter of the usual growth. Growth doesn't count as self-limited where that part passes 45 atoms a nm² (80 for the precursor on a metal, with a co-reactant of Si or B, or with one of Al or Zn where the precursor alone deposits under 0.15) with or after a steep rise, even if it then levels off. Where the hundredfold dose gave under 45, but over 13.5 and over 22.5 times the usual growth, a dose 1,000 times as long was run too, which counts only if its own rise is steep. All those runs start from the clean face, which a longer dose can poison sooner, so a rise can be missed. The amounts are given up to 400 °C, and not for the further runs. All four functionals put every checked deposition from a halide, a carbonyl or RuO4 too far uphill, by about half of its enthalpy's mean size, so a lack of growth, or etching, may be false even where they agree.", "doubt": "Any metal from the precursor by itself grows at this compound face's rates, though it would soon cover the face, so such growth may be false. The precursor's carbon has no sink in the model's main runs, so any that stays shuts the face, and limits the growth by assumption. A lack of deposition by the precursor alone, or a window's upper end, is therefore no sign that it's stable. In the other limit, if its carbon can also become graphite with no barrier, which may be too easy, the precursor alone still stops up to 650 °C in rev-vdW-DF2. Other residues, or fragments that don't reach bare C, can still shut the face, so that is no sign of stability either. Near or below the simulated amounts of N* and O*, DFT's layers rebuild the face or react, so their saturation is unsure, and a real face may go on reacting.", "rev-vdW-DF2": {"outcomes": {"50 to 200 °C": "no growth of NiSi2, with solid Si3N4 favoured", "225 to 625 °C": "no growth of NiSi2, with solid SiO2 favoured", "650 °C": "growth, with solid SiO2 favoured; the deposit rises steeply with a longer dose of NiCp(NO), to several layers; the precursor by itself deposits more if its residues can form Ni3C (which is unstable to its elements at 300 °C, and so stands for an impure film)"}, "°C": [100, 150, 200, 250, 300, 350, 400], "Ni in a cycle": [0, 0, 0.024, 0, 0, 0, 0], "Si in a cycle": [0, 0, 0.056, 0.0053, 0, 0, 0], "Ni from the precursor alone, with no sink for its carbon": [0, 0, 0, 0, 0, 0, 0], "Ni from the precursor alone, if its residues can form solids, and its carbon graphite, with no barrier": [0, 0, 0, 0, 0, 0, 0], "still_changing_in_the_last_cycle": "200, 250, 300, 525 to 575 and 650 °C", "earlier_cycles_that_did_grow_where_the_last_doesn't,_if_ten_or_more": {"250 °C": 12, "275 °C": 28, "300 °C": 17, "325 °C": 12}, "C left in broken ligands by its first dose": [14, 14, 16, 18, 14, 13, 12], "at_400_°C_where_the_cycles_give_no_growth": {"left_on_each_nm2": {"Si*": 16, "O*": 11}, "most_limiting_step": "NiCp(NO)* → Ni(Cp)* + NO*, in the dose and purge of NiCp(NO). Its barrier on the bare face is 0.45 eV. Made ten times faster both ways, it raises the growth a few cycles later from 0.00013 to 0.00043, the most of 11 tried that pile up no residue. Over the last 20 of 200 more cycles the mean growth is 0.00073 with that haste, and 0.0001 without."}}, "r²SCAN+rVV10": {"outcomes": {"50 to 200 °C": "no growth of NiSi2, with solid Si3N4 favoured", "225 to 550 °C": "no growth of NiSi2, with solid SiO2 favoured", "575 to 600 °C": "no growth of NiSi2, with solid SiC favoured", "625 to 650 °C": "self-limited growth, with solid SiC favoured"}, "°C": [100, 150, 200, 250, 300, 350, 400], "Ni in a cycle": [0, 0, 0.031, 0, 0.01, 0.027, 0.0062], "Si in a cycle": [0, 0, 0.02, 0.008, 0.02, 0.054, 0.012], "Ni from the precursor alone, with no sink for its carbon": [0, 0, 0, 0, 0, 0, 0], "Ni from the precursor alone, if its residues can form solids, and its carbon graphite, with no barrier": [0, 0, 0, 0, 0, 0, 0], "still_changing_in_the_last_cycle": "200 to 225, 300 to 350 and 550 °C", "earlier_cycles_that_did_grow_where_the_last_doesn't,_if_ten_or_more": {"225 °C": 27, "250 °C": 20, "275 °C": 13, "325 °C": 10, "375 °C": 11}, "C left in broken ligands by its first dose": [13, 15, 18, 18, 18, 16, 14], "at_400_°C_where_the_cycles_give_no_growth": {"left_on_each_nm2": {"Si*": 16, "O*": 11}, "most_limiting_step": "(Cp)* + H* → CpH*, in the dose and purge of NiCp(NO). Its barrier on the bare face is 0.99 eV. Made ten times faster both ways, it raises the growth a few cycles later from 0.0062 to 0.021, the most of 9 tried that pile up no residue. Over the last 20 of 200 more cycles the mean growth is 0.021 with that haste, and 0.0063 without."}}, "optB88-vdW": {"outcomes": {"50 to 250 °C": "no growth of NiSi2, with solid Si3N4 favoured", "275 to 650 °C": "no growth of NiSi2, with solid SiO2 favoured"}, "°C": [100, 150, 200, 250, 300, 350, 400], "Ni in a cycle": [0, 0, 0, 0.033, 0, 0, 0], "Si in a cycle": [0, 0, 0, 0.051, 0, 0, 0], "Ni from the precursor alone, with no sink for its carbon": [0, 0, 0, 0, 0, 0, 0], "Ni from the precursor alone, if its residues can form solids, and its carbon graphite, with no barrier": [0, 0, 0, 0, 0, 0, 0], "still_changing_in_the_last_cycle": "225 and 300 °C", "earlier_cycles_that_did_grow_where_the_last_doesn't,_if_ten_or_more": {"300 °C": 11, "325 °C": 27, "350 °C": 17, "375 °C": 12}, "C left in broken ligands by its first dose": [14, 14, 14, 16, 18, 14, 13], "at_400_°C_where_the_cycles_give_no_growth": {"left_on_each_nm2": {"Si*": 16, "O*": 11}, "most_limiting_step": "The face is still slowly filling with O, of which the doses remove less than they bring."}}, "RPBE": {"outcomes": {"50 to 150 °C": "no growth of NiSi2", "175 to 375 °C": "no growth of NiSi2, with solid Si3N4 favoured", "400 to 475 °C": "no growth of NiSi2, with solid C favoured", "500 to 650 °C": "self-limited growth, off the film's composition, with solid C favoured"}, "°C": [100, 150, 200, 250, 300, 350, 400], "Ni in a cycle": [0, 0, 0, 0, 0, 0.011, 0.014], "Si in a cycle": [0, 0, 0, 0, 0, 0, 0], "Ni from the precursor alone, with no sink for its carbon": [0, 0, 0, 0, 0, 0.012, 0.005], "Ni from the precursor alone, if its residues can form solids, and its carbon graphite, with no barrier": [0, 0, 0, 0, 0, 0.011, 0], "still_changing_in_the_last_cycle": "325 to 350, 450 to 475 and 525 °C", "C left in broken ligands by its first dose": [0, 0, 0.046, 0.91, 2.3, 3.5, 4.4], "at_400_°C_where_the_cycles_give_no_growth": {"left_on_each_nm2": {"O*": 1.8, "N*": 1.5, "Si*": 1.2, "Ni(cyclo[CCHCHCHCH])*": 1.1}, "most_limiting_step": "None was found within a few cycles, but making SiH4* → SiH3* + H* ten times faster both ways helps later. Over the last 20 of 200 more cycles the mean growth is 0.028 with that haste, and 0.0036 without. No other step was followed so long."}}, "rev-vdW-DF2, if every adsorbate crowds every other": {"50 to 525 °C": "no growth of NiSi2, with solid Si3N4 favoured", "550 to 600 °C": "no growth of NiSi2, with solid SiO2 favoured", "625 °C": "no growth of NiSi2", "650 °C": "self-limited growth; the precursor by itself deposits more if its residues can form Ni3C (which is unstable to its elements at 300 °C, and so stands for an impure film)"}}, "one_simulated_cycle": {"about": "Cycle 100 of rev-vdW-DF2's simulation at 650 °C, on each nm². Only the largest amounts are given.", "doses": [{"dose": "NiCp(NO)", "gases_given_off_less_taken_up": {"C2H2(g)": 0.26, "NiCp(NO)(g)": -0.23, "CO(g)": 0.12, "CpH(g)": 0.085, "NO(g)": 0.067, "H2(g)": 0.015, "NH3(g)": 0.0077}, "left_after_its_purge": {"Si*": 15, "O*": 11, "N*": 0.15}, "change_in_solids": {"NiSi2(s)": 0.21}}, {"dose": "SiH4", "gases_given_off_less_taken_up": {"H2(g)": 0.66, "SiH4(g)": -0.45, "NH3(g)": 0.15, "CO(g)": 0.018, "C2H2(g)": 0.018, "H2O(g)": 0.017}, "left_after_its_purge": {"Si*": 16, "O*": 11}, "change_in_solids": {}}]}, "simulated_window_up_to_400_°C": {"rev-vdW-DF2": "none", "r²SCAN+rVV10": "none", "optB88-vdW": "none", "RPBE": "none", "agreement": "No functional has one.", "rev-vdW-DF2, if every adsorbate crowds every other": "none"}}